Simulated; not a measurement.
{"formula": "MoNi3", "space_group": "Pmmn", "property": "surface energy and work function", "of": {"face": "(0 1 0)", "termination": "half a plane of Ni, with MoNi at 1.24 Å beneath it as cut"}, "method": {"name": "r²SCAN on a slab", "program": "dft", "known_error": "In our r²SCAN tests, work functions were 0.2 eV too low on average and up to 0.7 (37 faces of 16 crystals), and five elements' mean surface energies within 21% of measurement; compounds' are untested."}, "notes": ["The slab has no spin, so any moment that Ni would take up at the face is left out.", "The surface stress is rough: in our test on one face of a metal, it went from 0.8 to 1.9 N/m with the mesh and the thickness.", "The cut leaves half of one plane on each side, and a face that ends in a whole plane can have very different values.", "The cut breaks 32.3 Mo–Ni (2.49 to 2.57 Å) and 32.3 Ni–Ni (2.47 to 2.56 Å) bonds per nm², for the two new faces together.", "The slab is bare and stoichiometric. A learned potential (PET-OMat) chose its cut and starting positions, from which r²SCAN relaxed it. A reconstruction may have been missed, and no other thickness was tried."], "caution": "The crystal's structure or ground state is in some doubt; see the notes after the results.", "structure": {"origin_choice": 2, "cell": {"a": 4.199, "b": 4.973, "c": 4.422}, "sites": [["Mo", "2a", 0.25, 0.25, 0.1543], ["Ni", "2b", 0.25, 0.75, 0.1667], ["Ni", "4e", 0.25, -0.0014, 0.6596]], "relaxed_in": "r²SCAN", "starting_structure": "a measured one from the Crystallography Open Database", "slab": {"atoms": 48, "thickness_A": 14.9, "surface_cell": {"a": 4.2, "b": 8.84, "gamma": 90.0}}}, "values": {"surface_energy_J_per_m2": 2.88, "work_function_eV": 4.68, "tensile_surface_stress_averaged_over_directions_N_per_m": 2.8, "outer_atoms_move_out_from_slab_middle_A": {"Ni": -0.19}}, "ground_state": {"method": "r²SCAN", "program": "dft", "energy_above_hull_meV_per_atom": 0, "magnetic_order": "none"}, "notes_on_the_results": {"notes": ["Another cut of this face gives 2.93 J/m², as the mean of its two sides.", "The remaining notes are on the crystal's structure and ground state.", "Learned potentials relaxed some other structures of this formula and put them higher, and DFT didn't calculate them, so one may still be lower."]}, "run_times": {"this_property": ["The learned potential PET-OMat, first guess at the structure, which DFT may not use (8 atoms): 9 s on 4 vCPUs (AMD EPYC).", "The learned potential PET-OMat, screening and relaxations of candidate slabs, 3 runs (at most 112 atoms): from 19 s (1 face) to 80 s (13 faces) on 16 vCPUs, summing to 2.2 min.", "r²SCAN relaxation in a fixed cell, 4 runs (cell with vacuum, 4 steps): from 75 s (24 atoms, 72 k-points) to 6.6 min (48 atoms, 45 k-points) on 16 vCPUs, summing to 15 min.", "r²SCAN single point, 8 runs: from 14 s (8 atoms, 2,145 k-points) to 2.2 min (24 atoms, 169 k-points, cell with vacuum) on 16 vCPUs (AMD EPYC), summing to 7.2 min.", "Together these used 6.4 vCPU-hours.", "These runs were for 4 cuts of its faces together."]}}